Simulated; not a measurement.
{"formula": "Sc5Al2Bi", "space_group": "I4/mcm", "property": "orbital make-up of the electronic states", "method": {"name": "r²SCAN, with Löwdin's projections of the states", "program": "our DFT code", "known_error": "In our tests on 61 crystals, our DFT code and VASP agreed within 0.05 eV on a centre and 1 point on a share nine times in ten, but another choice of orbitals often changes a share by 10 to 60% of itself, and typically moves a centre by 0.1 eV, or by 0.3 for an early metal's d and 0.7 for a metal's p."}, "notes": ["Our DFT code projects the states on free atoms' orbitals, made orthogonal by Löwdin's method, and our own script averages over energy, so counts and shares are approximate.", "A shell's centre is the mean energy of the middle 80% of its filled states, over all its element's atoms, and its marks are the means around their 10% and 90% points. Its count includes its share of the bonds, so a formally empty shell has one too.", "Energies are from the Fermi level, and states are counted down to −17 eV. A shell may have gaps between its marks, so its centre is a mean and needn't be a level. Weight in a distant band can pull a mark far out, and the centre too.", "Densities of states are of both spins, and are converged to about 5%, except beside narrow peaks and in dips. Those at the Fermi level are averaged over about 0.1 eV, so beside a steep edge they take in its tail.", "The rest of the states lies in shells that aren't named, such as most elements' outer s, or in no orbital, as between the atoms. Most metals' empty p shells aren't projected on, so their neighbours' counts and shares take in part of that weight.", "The d shell of Sc is wide enough to take in part of the neighbours' states, so its weight in the filled states and at the Fermi level can be too high.", "These states are calculated without spin–orbit coupling, which would split Bi 6p."], "values": {"filled_shells": {"Sc 3d": {"electrons_per_atom": 1.8, "centre_eV": -1.46, "lower_mark_eV": -4.2, "upper_mark_eV": -0.3}, "Al 3p": {"electrons_per_atom": 2.7, "centre_eV": -1.97, "lower_mark_eV": -4.6, "upper_mark_eV": -0.7}, "Bi 6s": {"electrons_per_atom": 1.6, "centre_eV": -11.79, "lower_mark_eV": -11.9, "upper_mark_eV": -10.0}, "Bi 6p": {"electrons_per_atom": 3.9, "centre_eV": -3.38, "lower_mark_eV": -4.7, "upper_mark_eV": -1.6}}, "states_at_the_fermi_level_per_eV_per_atom": 0.65, "mean_states_per_eV_per_atom_in_ranges_from_the_fermi_level": {"−1.5 to 0 eV": 0.78, "−0.3 to 0 eV": 0.56, "0 to 0.3 eV": 1.09, "0 to 1.5 eV": 0.99}, "shares_at_the_fermi_level_percent": {"Sc 3d": 82, "Al 3p": 7, "Bi 6p": 1, "the rest": 10}, "states_at_the_fermi_level_per_eV_per_atom_of_its_element": {"Sc 3d": 0.86, "Al 3p": 0.19, "Bi 6s": 0.01, "Bi 6p": 0.038}}, "structure": {"cell": {"a": 7.714, "c": 12.04}, "sites": [["Sc", "4c", 0, 0, 0], ["Sc", "16l", 0.1544, 0.6544, 0.1461], ["Al", "8h", 0.3593, 0.8593, 0], ["Bi", "4a", 0, 0, 0.25]], "relaxed_in": "r²SCAN", "starting_structure": "a calculated one from the Alexandria database"}, "ground_state": {"method": "r²SCAN", "program": "our DFT code", "energy_above_hull_meV_per_atom": 26, "magnetic_order": "none"}, "notes_on_the_results": {"notes": ["Within 1.5 eV of the Fermi level the density of states, per eV and atom and averaged over about 0.1 eV, is highest (1.43) at +0.35 eV. It stays above half of that from +0.03 to +1.08 eV. Within 1.5 eV of the Fermi level it is lowest (0.46) at −0.60 eV."]}, "run_times": {"this_property": ["Our DFT code, r²SCAN single point with density of states (16 atoms, 6×6×6 k-mesh, 11×11×11 k-mesh for the density of states): 33 s on 16 vCPUs (AMD EPYC)."]}}